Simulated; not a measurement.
{"material": "BiScO₃/KNb₀.₇₅Sb₀.₂₅O₃ on BiScO₃(001)", "family": "junctions of perovskite oxides", "design": {"substrate": "BiScO3", "face": "001", "first": "BiScO3", "second": "KNb0.75Sb0.25O3"}, "junction": "BiScO₃/KNb₀.₇₅Sb₀.₂₅O₃ on BiScO₃(001)", "structure": "perovskite", "substrate": "BiScO₃", "face": "(001)", "method": {"program": "dft", "version": "0.2.0 for most permittivities and relaxations of superlattices", "settings": "PAW at 520 eV. Each layer is relaxed in r²SCAN as a strained bulk crystal. Its band edges are those of a dielectric-dependent hybrid, which is PBE0 with its share of exact exchange set once to the inverse of the layer's electronic permittivity in r²SCAN. r²SCAN adds the shifts from a finer k-mesh and from spin–orbit coupling. The potentials at the atoms of an r²SCAN superlattice line up the two layers, whose middles are held while the interfaces relax, and the barriers are the mean of its two interfaces'."}, "check_against_measurements": {"summary": "The barrier for holes was compared with five measured junctions (Schafranek et al., 2011; Treske et al., 2015; Baniecki et al., 2017; Kim et al., 2019; Hoffmann et al., 2026), which are too few for a verdict. Two of the five are photoemission values that their authors think 0.3 and 0.4 eV too small, and two more junctions were left out since laboratories disagree. Its mean error was 0.58 eV in a value, more than the measured values' mean size of 0.34 eV, and 0.43 eV in a change between two junctions, which beats predicting no change (0.73 eV) only through one of the five. Two barriers calculated as 1.1 eV were measured as 0.16 and 0.30 eV, and one calculated as −0.54 eV as 0.15 eV. HSE06, which hadn't been chosen beforehand, did better on the same five, with 0.37 eV in a value and 0.16 eV in a change. The barrier for electrons did worse than predicting no change, with a mean error of 1.2 eV on six junctions, whose values were derived from valence offsets and gaps, or from tunnelling fits that their authors call underestimates (Kim et al., 2017 and 2019; Cho et al., 2021). Alloys and the gaps are unchecked.", "properties": {"barrier for holes": {"bar": "missed, with too few cases, an error in a change of 0.43 eV, against a bar of 0.35 and 0.73 for predicting no change, and an error in a value of 0.58 eV, against a bar of 0.17", "least_change_taken_as_resolved": "0.75 eV"}}, "failed": {"barrier for electrons": "an error in a change of 0.83 eV, against a bar of 0.13 and 0.27 for predicting no change"}}, "warnings": "An alloy is one small ordered cell, the interfaces are undoped, and the atoms don't vibrate. Whether a layer could be grown, or would relax its strain, separate or take another structure, is untested. Each bulk layer keeps a centre of inversion, so a ferroelectric is calculated unpolarised. The superlattice's free planes can polarise. In five junctions with a titanate, barring their moves in the plane changed the r²SCAN line-up by up to 0.05 eV. Relaxed in the DFT code's r²SCAN, eleven alloys' lattice constants lay from 0.1% below to 0.8% above the interpolated ones, so an alloy's strains can be out by that much. Two B cations in equal amounts are in rock-salt order, whose gap may be far from a random alloy's. The layers share an AO plane at one interface and a BO₂ plane at the other, and the barriers are the mean of the two. Those planes leave no charge even where the cations' valences differ, so any electron gas is left out.", "definitions": "The barrier for electrons is the second layer's conduction edge less the first's, and that for holes is the first's valence edge less the second's. Of the four methods, the last is the result, and the only one that the check against measurements speaks of. The substrate only sets the lattice in the plane. Strain is positive under tension, against a lattice that in an alloy is interpolated linearly between calculated ones.", "barriers_from_the_first_layer_into_the_second_eV": {"r²SCAN": {"electrons": -1.451, "holes": 0.153}, "HSE06": {"electrons": -1.475, "holes": 0.425}, "dielectric-dependent hybrid": {"electrons": -1.359, "holes": 0.487}, "that hybrid with spin–orbit coupling": {"electrons": -0.838, "holes": 0.457}}, "calculated_alignment": "staggered (type II)", "layers": [{"material": "BiScO₃", "is_an_ordered_model_of_an_alloy": false, "strains_along_the_cell_vectors_in_the_plane_percent": [0.0, 0.0], "principal_strains_in_the_plane_percent": [0.0, 0.0], "strain_along_the_growth_percent": -0.16, "mean_bonds_A": {"Sc–O": 2.121}, "mean_B_O_B_angles_degrees": {"in the plane": 143.6, "across the plane": 142.8}, "electronic_permittivity_r2scan": 6.05, "share_of_exact_exchange": 0.165, "orbitals_of_the_edges_r2scan": {"valence": {"O 2p": 0.789, "Sc 4s": 0.006, "Sc 3d": 0.02, "Bi 6s": 0.156, "Bi 6p": 0.023}, "conduction": {"O 2s": 0.134, "O 2p": 0.118, "Sc 3s": 0.005, "Sc 4s": 0.014, "Sc 3d": 0.204, "Bi 6p": 0.523}}, "gap_eV": {"r²SCAN": 3.247, "HSE06": 3.88, "dielectric-dependent hybrid": 3.983, "that hybrid with spin–orbit coupling": 3.488}, "structure_before_relaxing_A": {"symbols": ["O", "O", "O", "O", "O", "O", "O", "O", "O", "O", "O", "O", "Sc", "Sc", "Sc", "Sc", "Bi", "Bi", "Bi", "Bi"], "cell": [[5.697, 0.0, 0.0], [0.0, 5.697, 0.0], [0.0, 0.0, 8.057]], "positions": [[1.281825, 1.566675, -0.201419], [4.130325, 1.281825, 0.201419], [1.566675, 4.415175, -0.201419], [4.415175, 4.130325, 0.201419], [0.284858, 0.0, 2.01425], [2.563642, 2.8485, 2.01425], [1.281825, 1.566675, 4.229919], [4.130325, 1.281825, 3.827081], [1.566675, 4.415175, 4.229919], [4.415175, 4.130325, 3.827081], [-0.284858, 0.0, 6.04275], [3.133358, 2.8485, 6.04275], [0.0, 0.0, 0.0], [2.8485, 2.8485, 0.0], [0.0, 0.0, 4.0285], [2.8485, 2.8485, 4.0285], [2.8485, 0.0, 2.01425], [0.0, 2.8485, 2.01425], [2.8485, 0.0, 6.04275], [0.0, 2.8485, 6.04275]]}, "structure_after_relaxing_A": {"symbols": ["O", "O", "O", "O", "O", "O", "O", "O", "O", "O", "O", "O", "Sc", "Sc", "Sc", "Sc", "Bi", "Bi", "Bi", "Bi"], "cell": [[5.697, 0.0, 0.0], [0.0, 5.697, 0.0], [0.0, 0.0, 8.04404]], "positions": [[1.068985, 1.7568, 7.595729], [3.917485, 1.0917, 0.448311], [1.779515, 4.6053, 7.595729], [4.628015, 3.9402, 0.448311], [0.65418, 0.176827, 2.01101], [2.19432, 3.025327, 2.01101], [1.068985, 1.7568, 4.470331], [3.917485, 1.0917, 3.573709], [1.779515, 4.6053, 4.470331], [4.628015, 3.9402, 3.573709], [5.04282, -0.176827, 6.03303], [3.50268, 2.671673, 6.03303], [0.0, -0.0, -0.0], [2.8485, 2.8485, -0.0], [0.0, -0.0, 4.02202], [2.8485, 2.8485, 4.02202], [2.891847, -0.20082, 2.01101], [-0.043347, 2.64768, 2.01101], [2.805153, 0.20082, 6.03303], [0.043347, 3.04932, 6.03303]]}}, {"material": "KNb₀.₇₅Sb₀.₂₅O₃", "is_an_ordered_model_of_an_alloy": true, "strains_along_the_cell_vectors_in_the_plane_percent": [1.01, 1.01], "principal_strains_in_the_plane_percent": [1.01, 1.01], "strain_along_the_growth_percent": -0.41, "mean_bonds_A": {"Nb–O": 2.004, "Sb–O": 2.006}, "mean_B_O_B_angles_degrees": {"in the plane": 180.0, "across the plane": 180.0}, "electronic_permittivity_r2scan": 5.12, "share_of_exact_exchange": 0.195, "orbitals_of_the_edges_r2scan": {"valence": {"O 2p": 1.0}, "conduction": {"Nb 4d": 1.0}}, "gap_eV": {"r²SCAN": 1.949, "HSE06": 2.83, "dielectric-dependent hybrid": 3.111, "that hybrid with spin–orbit coupling": 3.107}, "structure_before_relaxing_A": {"symbols": ["O", "O", "O", "O", "O", "O", "O", "O", "O", "O", "O", "O", "Nb", "Nb", "Nb", "Sb", "K", "K", "K", "K"], "cell": [[5.697, 0.0, 0.0], [0.0, 5.697, 0.0], [0.0, 0.0, 7.928023]], "positions": [[1.281825, 1.566675, -0.198205], [4.130325, 1.281825, 0.198205], [1.566675, 4.415175, -0.198205], [4.415175, 4.130325, 0.198205], [0.284844, 0.0, 1.982006], [2.563656, 2.8485, 1.982006], [1.281825, 1.566675, 4.162216], [4.130325, 1.281825, 3.765807], [1.566675, 4.415175, 4.162216], [4.415175, 4.130325, 3.765807], [-0.284844, 0.0, 5.946017], [3.133344, 2.8485, 5.946017], [0.0, 0.0, 0.0], [2.8485, 2.8485, 0.0], [0.0, 0.0, 3.964011], [2.8485, 2.8485, 3.964011], [2.8485, 0.0, 1.982006], [0.0, 2.8485, 1.982006], [2.8485, 0.0, 5.946017], [0.0, 2.8485, 5.946017]]}, "structure_after_relaxing_A": {"symbols": ["O", "O", "O", "O", "O", "O", "O", "O", "O", "O", "O", "O", "Nb", "Nb", "Nb", "Sb", "K", "K", "K", "K"], "cell": [[5.697, 0.0, 0.0], [0.0, 5.697, 0.0], [-1e-06, -3.7e-05, 7.943405]], "positions": [[1.424423, 1.424424, 7.94333], [4.272607, 1.424407, 6.6e-05], [1.424392, 4.272556, 7.943339], [4.272576, 4.272539, 7.5e-05], [0.000106, -1.6e-05, 1.985921], [2.848378, 2.848523, 1.984879], [1.42334, 1.423286, 3.971807], [4.273676, 1.423309, 3.9716], [1.423323, 4.273654, 3.971804], [4.273659, 4.273677, 3.971597], [5.696893, -2e-05, 5.957484], [2.848621, 2.84844, 5.958526], [-0.0, 0.0, -0.0], [2.8485, 2.8485, -0.0], [-1e-06, -1.8e-05, 3.971702], [2.848499, 2.848482, 3.971702], [2.848497, -5e-06, 1.9811], [-4.3e-05, 2.848448, 1.981107], [2.848502, -3.1e-05, 5.962305], [4.2e-05, 2.848516, 5.962298]]}}], "superlattice": {"thicknesses_A": {"BiScO₃": 22.1, "KNb₀.₇₅Sb₀.₂₅O₃": 25.8}, "atoms_held": [1, 3, 6, 8, 11, 14, 17, 20, 23, 26, 29, 31, 34, 36, 39, 42, 45, 48, 51, 53, 56, 59, 63, 66, 70, 73, 76, 79, 82, 85, 89, 92, 95, 98, 102, 105, 108, 111, 115, 118], "structure_before_relaxing_A": {"symbols": ["O", "O", "O", "O", "O", "O", "O", "O", "O", "O", "O", "O", "O", "O", "O", "O", "O", "O", "O", "O", "O", "O", "O", "O", "O", "O", "O", "O", "O", "O", "O", "O", "O", "Sc", "Sc", "Sc", "Sc", "Sc", "Sc", "Sc", "Sc", "Sc", "Sc", "Sc", "Bi", "Bi", "Bi", "Bi", "Bi", "Bi", "Bi", "Bi", "Bi", "Bi", "Bi", "O", "O", "O", "O", "O", "O", "O", "O", "O", "O", "O", "O", "O", "O", "O", "O", "O", "O", "O", "O", "O", "O", "O", "O", "O", "O", "O", "O", "O", "O", "O", "O", "O", "O", "O", "O", "O", "O", "O", "Nb", "Nb", "Nb", "Nb", "Nb", "Nb", "Nb", "Nb", "Nb", "Nb", "Sb", "Sb", "Sb", "K", "K", "K", "K", "K", "K", "K", "K", "K", "K", "K", "K", "K"], "cell": [[5.697, 0.0, 0.0], [0.0, 5.697, 0.0], [-3e-06, -0.00012, 47.937176]], "positions": [[1.068982, 1.75668, 47.488865], [1.068985, 1.7568, 7.595729], [1.068985, 1.7568, 15.639769], [3.917485, 1.0917, 8.492351], [3.917485, 1.0917, 16.536391], [1.779512, 4.60518, 47.488865], [1.779515, 4.6053, 7.595729], [1.779515, 4.6053, 15.639769], [4.628015, 3.9402, 8.492351], [4.628015, 3.9402, 16.536391], [0.65418, 0.176827, 2.01101], [0.65418, 0.176827, 10.05505], [0.65418, 0.176827, 18.09909], [2.19432, 3.025327, 2.01101], [2.19432, 3.025327, 10.05505], [2.19432, 3.025327, 18.09909], [1.068985, 1.7568, 4.470331], [1.068985, 1.7568, 12.514371], [1.068985, 1.7568, 20.558411], [3.917485, 1.0917, 3.573709], [3.917485, 1.0917, 11.617749], [3.917485, 1.0917, 19.661789], [1.779515, 4.6053, 4.470331], [1.779515, 4.6053, 12.514371], [1.779515, 4.6053, 20.558411], [4.628015, 3.9402, 3.573709], [4.628015, 3.9402, 11.617749], [4.628015, 3.9402, 19.661789], [5.04282, 5.520173, 6.03303], [5.04282, 5.520173, 14.07707], [3.50268, 2.671673, 6.03303], [3.50268, 2.671673, 14.07707], [3.50268, 2.671673, 22.12111], [0.0, 0.0, 0.0], [0.0, 0.0, 8.04404], [0.0, 0.0, 16.08808], [2.8485, 2.8485, 8.04404], [2.8485, 2.8485, 16.08808], [0.0, 0.0, 4.02202], [0.0, 0.0, 12.06606], [0.0, 0.0, 20.1101], [2.8485, 2.8485, 4.02202], [2.8485, 2.8485, 12.06606], [2.8485, 2.8485, 20.1101], [2.891847, 5.49618, 2.01101], [2.891847, 5.49618, 10.05505], [2.891847, 5.49618, 18.09909], [5.653653, 2.64768, 2.01101], [5.653653, 2.64768, 10.05505], [5.653653, 2.64768, 18.09909], [2.805153, 0.20082, 6.03303], [2.805153, 0.20082, 14.07707], [0.043347, 3.04932, 6.03303], [0.043347, 3.04932, 14.07707], [0.043347, 3.04932, 22.12111], [1.424424, 1.424452, 24.106886], [1.424423, 1.424415, 32.050291], [1.424422, 1.424378, 39.993696], [4.272607, 1.424398, 24.107027], [4.272606, 1.424361, 32.050432], [4.272605, 1.424324, 39.993837], [4.272607, 1.424407, 6.6e-05], [1.424393, 4.272584, 24.106895], [1.424392, 4.272547, 32.0503], [1.424391, 4.27251, 39.993705], [4.272576, 4.27253, 24.107036], [4.272575, 4.272493, 32.050441], [4.272574, 4.272456, 39.993846], [4.272576, 4.272539, 7.5e-05], [0.000106, -2.5e-05, 26.092882], [0.000105, -6.2e-05, 34.036287], [0.000104, -9.9e-05, 41.979692], [2.848378, 2.848514, 26.09184], [2.848377, 2.848477, 34.035245], [2.848376, 2.84844, 41.97865], [1.42334, 1.423277, 28.078768], [1.423339, 1.42324, 36.022173], [1.423338, 1.423203, 43.965578], [4.273676, 1.4233, 28.078561], [4.273675, 1.423263, 36.021966], [4.273674, 1.423226, 43.965371], [1.423323, 4.273645, 28.078765], [1.423322, 4.273608, 36.02217], [1.423321, 4.273571, 43.965575], [4.273659, 4.273668, 28.078558], [4.273658, 4.273631, 36.021963], [4.273657, 4.273594, 43.965368], [5.696894, 8e-06, 22.12104], [5.696893, -2.9e-05, 30.064445], [5.696892, -6.6e-05, 38.00785], [5.696891, -0.000103, 45.951255], [2.848621, 2.848431, 30.065487], [2.84862, 2.848394, 38.008892], [2.848619, 2.848357, 45.952297], [-0.0, -9e-06, 24.106961], [-1e-06, -4.6e-05, 32.050366], [-2e-06, -8.3e-05, 39.993771], [2.8485, 2.848491, 24.106961], [2.848499, 2.848454, 32.050366], [2.848498, 2.848417, 39.993771], [2.8485, 2.8485, 0.0], [-1e-06, -2.7e-05, 28.078663], [-2e-06, -6.4e-05, 36.022068], [-3e-06, -0.000101, 43.965473], [2.848499, 2.848473, 28.078663], [2.848498, 2.848436, 36.022068], [2.848497, 2.848399, 43.965473], [2.848497, -1.4e-05, 26.088061], [2.848496, -5.1e-05, 34.031466], [2.848495, -8.8e-05, 41.974871], [5.696957, 2.848439, 26.088068], [5.696956, 2.848402, 34.031473], [5.696955, 2.848365, 41.974878], [2.848503, -3e-06, 22.125861], [2.848502, -4e-05, 30.069266], [2.848501, -7.7e-05, 38.012671], [2.8485, -0.000114, 45.956076], [4.2e-05, 2.848507, 30.069259], [4.1e-05, 2.84847, 38.012664], [4e-05, 2.848433, 45.956069]]}, "structure_after_relaxing_A": {"symbols": ["O", "O", "O", "O", "O", "O", "O", "O", "O", "O", "O", "O", "O", "O", "O", "O", "O", "O", "O", "O", "O", "O", "O", "O", "O", "O", "O", "O", "O", "O", "O", "O", "O", "Sc", "Sc", "Sc", "Sc", "Sc", "Sc", "Sc", "Sc", "Sc", "Sc", "Sc", "Bi", "Bi", "Bi", "Bi", "Bi", "Bi", "Bi", "Bi", "Bi", "Bi", "Bi", "O", "O", "O", "O", "O", "O", "O", "O", "O", "O", "O", "O", "O", "O", "O", "O", "O", "O", "O", "O", "O", "O", "O", "O", "O", "O", "O", "O", "O", "O", "O", "O", "O", "O", "O", "O", "O", "O", "O", "Nb", "Nb", "Nb", "Nb", "Nb", "Nb", "Nb", "Nb", "Nb", "Nb", "Sb", "Sb", "Sb", "K", "K", "K", "K", "K", "K", "K", "K", "K", "K", "K", "K", "K"], "cell": [[5.697, 0.0, 0.0], [0.0, 5.697, 0.0], [-3e-06, -0.00012, 47.937176]], "positions": [[1.321475, 1.657349, 47.861279], [1.068985, 1.7568, 7.595729], [1.035374, 1.784695, 15.64816], [3.917485, 1.0917, 8.492351], [3.875082, 1.075864, 16.481736], [1.776454, 4.507549, 47.904682], [1.779515, 4.6053, 7.595729], [1.756735, 4.616281, 15.646302], [4.628015, 3.9402, 8.492351], [4.530286, 4.031997, 16.567063], [0.567025, 0.122183, 2.055062], [0.65418, 0.176827, 10.05505], [0.631505, 0.255071, 18.056231], [2.435324, 3.075266, 2.032279], [2.19432, 3.025327, 10.05505], [2.279349, 2.952984, 18.070595], [1.146975, 1.738885, 4.518403], [1.068985, 1.7568, 12.514371], [1.004296, 1.786389, 20.247753], [4.120875, 1.258995, 3.494354], [3.917485, 1.0917, 11.617749], [3.961529, 1.064819, 19.597032], [1.86026, 4.656201, 4.389961], [1.779515, 4.6053, 12.514371], [1.566951, 4.390833, 20.420523], [4.643389, 3.95452, 3.660523], [4.628015, 3.9402, 11.617749], [4.626522, 3.884039, 19.960767], [5.04474, 5.532996, 6.047112], [5.04282, 5.520173, 14.07707], [3.52064, 2.660581, 6.0612], [3.50268, 2.671673, 14.07707], [2.781965, 2.759795, 22.197601], [0.013283, -0.054462, 0.008661], [0.0, 0.0, 8.04404], [-0.023994, -0.009909, 16.063271], [2.8485, 2.8485, 8.04404], [2.878235, 2.869825, 16.076462], [-0.007882, 0.007388, 4.035757], [0.0, 0.0, 12.06606], [0.006708, 0.003611, 20.093388], [2.876337, 2.837258, 4.059351], [2.8485, 2.8485, 12.06606], [2.903894, 2.778929, 20.072672], [2.715522, 5.33701, 1.972527], [2.891847, 5.49618, 10.05505], [2.931573, 5.503378, 18.001737], [5.433423, 2.582703, 2.051813], [5.653653, 2.64768, 10.05505], [5.814153, 2.547383, 18.19441], [2.792497, 0.199744, 6.058557], [2.805153, 0.20082, 14.07707], [0.035794, 3.037641, 6.021685], [0.043347, 3.04932, 14.07707], [0.384061, 3.22929, 21.836993], [1.394336, 1.388343, 24.12702], [1.424423, 1.424415, 32.050291], [1.390045, 1.420571, 39.985171], [4.259045, 1.406691, 24.170454], [4.272606, 1.424361, 32.050432], [4.234652, 1.437826, 39.995132], [4.113162, 1.375565, 0.406441], [1.399615, 4.220507, 24.052955], [1.424392, 4.272547, 32.0503], [1.391759, 4.28343, 39.987202], [4.240119, 4.244015, 24.161782], [4.272575, 4.272493, 32.050441], [4.235809, 4.263336, 39.995585], [4.451424, 4.049118, 0.438954], [0.002757, -0.040795, 26.109077], [0.000105, -6.2e-05, 34.036287], [0.004237, 0.006679, 41.971765], [2.806348, 2.843012, 26.128149], [2.848377, 2.848477, 34.035245], [2.816377, 2.850502, 41.967454], [1.409502, 1.419852, 28.100209], [1.423339, 1.42324, 36.022173], [1.44579, 1.439444, 44.004144], [4.26614, 1.420218, 28.081855], [4.273675, 1.423263, 36.021966], [4.284826, 1.445376, 43.932041], [1.414644, 4.27385, 28.108928], [1.423322, 4.273608, 36.02217], [1.446011, 4.275139, 43.995579], [4.26205, 4.271618, 28.09542], [4.273658, 4.273631, 36.021963], [4.278058, 4.275116, 43.919917], [5.574504, -0.120093, 22.190921], [5.686846, -0.000967, 30.070175], [5.696892, -6.6e-05, 38.00785], [5.610929, -0.014379, 45.904115], [2.846723, 2.841476, 30.072946], [2.84862, 2.848394, 38.008892], [2.981269, 2.86201, 45.958868], [-0.002578, 0.163607, 24.134265], [-1e-06, -4.6e-05, 32.050366], [0.146057, 0.002656, 40.00509], [2.89323, 2.973908, 24.14085], [2.848499, 2.848454, 32.050366], [2.98873, 2.850918, 39.981625], [2.766675, 2.807008, -0.051988], [-0.006847, 0.00043, 28.095584], [-2e-06, -6.4e-05, 36.022068], [5.698383, 0.007568, 43.992687], [2.838965, 2.84889, 28.098103], [2.848498, 2.848436, 36.022068], [2.864582, 2.859067, 43.929162], [2.834923, 0.025153, 26.13307], [2.848496, -5.1e-05, 34.031466], [2.888593, 0.006813, 41.971605], [5.700952, 2.889949, 26.125864], [5.696956, 2.848402, 34.031473], [5.737256, 2.853975, 41.97276], [2.89189, 0.082457, 22.159193], [2.845015, -0.001225, 30.081199], [2.848501, -7.7e-05, 38.012671], [2.861216, 0.027236, 45.877717], [-0.005485, 2.848104, 30.080747], [4.1e-05, 2.84847, 38.012664], [-0.004748, 2.865215, 45.899621]]}}, "run_times": ["r²SCAN relaxation of a strained layer in the DFT code, 4 runs (20 atoms): 30 to 142 s each on 16 vCPUs (AMD EPYC, Intel Xeon).", "r²SCAN bands and permittivity of a strained layer in the DFT code, 2 runs (20 atoms): 56 to 126 s each on 16 vCPUs (AMD EPYC, Intel Xeon).", "r²SCAN, HSE06, dielectric-dependent hybrid and spin–orbit levels of a strained layer in the DFT code, 2 runs (20 atoms): 253 to 326 s each on 16 vCPUs (Intel Xeon).", "r²SCAN relaxation of the superlattice (120 atoms): 594 s on 16 vCPUs (Intel Xeon)."]}